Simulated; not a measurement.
{"material": "amorphous SiO₂/largely crystalline HfO₂ with an oxide layer of Ti, at 3.6×10¹⁴ cations/cm²", "family": "thinner and thicker dipole layers between amorphous silica and largely crystalline hafnia", "design": {"dopant": "Ti", "codopant": null, "share": 50, "cations": 4}, "added_cations_1e14_per_cm2": {"Ti": 3.63}, "method": "Learned potentials made this structure. NEP89 quenched the two films, and PET-MAD relaxed them, and then, with every mass set to 25 u, melted the middle of the stack at 5000 K, held it at 3200 K for 4.5 ps, cooled it to 1400 K in 9 ps and then to 100 K, and relaxed it. r²SCAN at 500 eV (PAW, Γ point, dipole correction) then relaxed it for up to 12 steps, towards 0.12 eV/Å. Atoms tagged 0 stayed where the potentials put them, and those tagged 2 moved as one body. The undoped stacks' and crystalline oxides' values were calculated beforehand in the DFT code, with the same PAW files. A threshold shift is the vacuum step of a blank, which is the same stack with a layer of HfO₂, less this stack's. The blank's layer has as many cations as this one. What HSE06 adds to the blank is taken from a blank with eight. No cell was tested for whether bonds still join the silica to the hafnia.", "check_against_measurements": "At this dose the method failed its check. With La, Al and Y, mean shifts from the blank were 0.165 V off, where predicting no shift gives 0.166, though the three came out in the measured order. From the stack with no layer, which wasn't the check's zero, they were 0.05 V off. The measured values were interpolated or scaled from other doses, and the other elements and quantities are unchecked at this one. Measured with Ti alone, in other stacks: about +0.25 V for 1 nm of its oxide (Maeng et al., Applied Physics Letters 96, 082905, 2010).", "limits": "There is no silicon channel, gate metal or fixed charge, and the layer was put at the interface by hand. The potentials have no explicit long-range electrostatics. PET-MAD's energies favour large dipoles more than r²SCAN's do, so it probably exaggerates differences between layers. The slab's free faces can set its gap. The melt's height is fixed by an assumed volume for each oxide, which the added thickness mostly repeats.", "note": "This is one small glass. Its step scatters from glass to glass by 0.6 to 1.2 V, depending on the layer, so only the mean of many is a prediction. A state's shares are as the DFT code divides it among the atoms, and another division would give other shares.", "zero_of_the_shifts": "The blank only adds HfO₂ to HfO₂, which should shift nothing, yet its vacuum step lies 0.21 ± 0.05 V from that of the stack with no layer, for an unknown cause. So the zero of these shifts is unsure by about that much, and those from the blank were mostly more negative than the measured ones. This layer's mean shift is negative from the blank and positive from the stack with no layer, so the calculation doesn't show which way it moves a threshold.", "threshold_shift_of_all_cells_V": {"mean": -0.083, "standard_error": 0.065, "cells": 126, "mean_from_the_stack_with_no_layer": 0.122}, "r2SCAN": {"vacuum_step_hafnia_less_silica_eV": -1.252, "slab_gap_eV": 3.034, "highest_filled_state_shares": {"O": 0.95, "Si": 0.0, "Hf": 0.05, "Ti": 0.0}, "lowest_empty_state_shares": {"O": 0.19, "Si": 0.01, "Hf": 0.02, "Ti": 0.78}, "threshold_shift_V": 0.567, "largest_force_left_eV_per_angstrom": 0.983, "dopants": {"Ti": {"effective_coordination_number": 4.34, "oxygen_bond_angstrom": 1.86, "share_of_its_oxygens_on_Si": 0.73, "share_of_its_oxygens_on_Hf": 0.27}}, "Si_O_Si_bridges": 39, "oxygens_on_one_Si": 18, "O_O_bonds": 0}, "structure_from_the_learned_potentials": {"cell_angstrom": [10.5, 10.5, 28.0], "elements": "O O O Si O Si Si Si O O O O O O Si O Si Si O O O O O O Si O Si O O Si Si Si O Si O O O Si Si O O O O O O O O Si O O O Si O Si O O O O O O Si O Si O Si O Si O Si O Si O O O O O O O Hf O O O O O O Hf Hf Hf O Hf O Hf O O Hf O O O O O O O O O O Hf O O Hf O O O O Hf O Hf Hf O O O O Hf O Hf O O Hf O O O Hf Hf O O Hf Hf Hf Hf O Hf Hf O O Hf O O O O Ti Ti O Ti Ti O O O", "tags": "101000111111111001111000110001010101111100111011101011100000001001110000112112112122122211111222121211211222112211112222212112211111212222212221111111111111", "positions_angstrom": [[4.326, 8.213, 10.876], [4.009, 0.845, 5.861], [3.201, 10.441, 9.882], [4.506, 9.771, 5.976], [3.148, 3.468, 6.328], [2.521, 4.906, 6.925], [2.487, 5.27, 12.566], [8.804, 4.156, 9.968], [7.107, 8.429, 10.863], [8.552, 5.511, 12.87], [0.43, 9.759, 16.909], [8.423, 0.098, 10.561], [3.14, 6.153, 13.727], [10.435, 7.087, 13.616], [7.225, 5.301, 11.959], [4.399, 2.02, 8.221], [7.486, 9.611, 6.167], [3.198, 4.692, 9.825], [6.477, 3.928, 12.415], [2.659, 5.731, 11.005], [8.132, 2.727, 10.391], [7.993, 0.663, 6.026], [10.472, 0.589, 6.411], [8.596, 8.468, 5.753], [8.986, 1.433, 9.887], [8.905, 9.096, 12.749], [9.773, 7.464, 6.309], [3.448, 8.718, 5.265], [9.188, 4.302, 8.438], [4.515, 0.885, 9.513], [3.411, 1.947, 6.924], [9.78, 8.501, 13.976], [0.634, 7.739, 5.42], [5.786, 3.008, 15.4], [2.069, 1.305, 7.582], [2.281, 3.365, 10.044], [2.219, 8.957, 12.0], [8.544, 9.107, 11.157], [10.027, 5.52, 13.607], [7.764, 5.285, 10.422], [2.666, 6.396, 6.217], [0.243, 10.16, 8.806], [9.736, 8.311, 10.398], [4.741, 4.41, 10.274], [3.348, 3.781, 12.625], [9.349, 5.873, 6.236], [5.736, 10.296, 9.512], [2.892, 8.958, 10.548], [1.79, 8.179, 9.598], [8.902, 1.745, 8.304], [4.92, 1.76, 10.82], [9.834, 4.478, 6.95], [6.008, 6.398, 11.795], [0.608, 0.074, 15.514], [0.013, 1.633, 10.44], [1.863, 9.152, 7.105], [10.144, 7.732, 7.886], [6.03, 9.548, 5.394], [9.42, 3.087, 6.145], [0.948, 4.583, 7.099], [9.185, 1.55, 6.704], [3.348, 5.159, 8.282], [5.77, 7.518, 10.634], [7.209, 9.273, 7.73], [2.166, 7.961, 5.991], [3.39, 0.838, 13.015], [0.254, 8.547, 9.164], [9.062, 8.456, 15.398], [1.078, 0.036, 7.466], [4.611, 9.432, 7.574], [5.838, 8.989, 8.528], [5.655, 7.423, 8.917], [5.528, 2.606, 16.991], [8.152, 3.682, 17.534], [1.534, 4.654, 22.683], [7.31, 2.586, 15.101], [7.917, 1.056, 17.87], [3.972, 1.145, 22.733], [8.749, 2.038, 16.382], [0.239, 4.717, 18.998], [1.569, 2.907, 20.726], [10.178, 4.248, 10.81], [1.532, 1.154, 22.679], [6.785, 8.148, 22.684], [0.654, 1.062, 19.126], [5.41, 4.648, 21.21], [0.162, 4.65, 21.207], [8.078, 6.397, 22.307], [2.994, 1.936, 17.85], [6.656, 2.914, 18.631], [5.554, 9.997, 16.947], [1.911, 6.227, 18.544], [8.509, 6.271, 17.537], [3.975, 4.647, 22.734], [5.41, 1.146, 21.211], [9.223, 1.15, 22.735], [2.772, 4.51, 18.629], [1.571, 9.898, 20.725], [8.048, 8.54, 18.39], [9.226, 4.649, 22.733], [2.096, 0.756, 15.242], [0.296, 8.23, 19.039], [9.542, 2.902, 20.917], [0.08, 2.897, 17.019], [2.589, 3.759, 15.198], [8.076, 9.897, 22.309], [9.546, 9.902, 20.92], [4.293, 2.897, 20.92], [6.7, 10.004, 18.571], [3.17, 6.373, 16.662], [6.82, 6.399, 20.724], [9.544, 6.399, 20.914], [2.887, 7.97, 18.685], [4.136, 0.985, 16.646], [5.559, 8.244, 19.07], [9.843, 4.837, 17.067], [8.075, 2.899, 22.31], [4.295, 9.896, 20.917], [6.821, 9.893, 20.726], [6.785, 4.651, 22.68], [1.534, 8.148, 22.677], [2.749, 9.65, 13.743], [1.571, 6.396, 20.721], [1.616, 9.768, 18.662], [1.146, 2.292, 12.928], [4.295, 6.396, 20.917], [0.159, 1.152, 21.21], [5.617, 1.183, 19.157], [0.526, 6.51, 17.024], [5.942, 4.741, 19.029], [4.221, 8.183, 17.038], [1.504, 2.924, 18.58], [9.226, 8.147, 22.73], [3.073, 9.946, 17.35], [0.162, 8.148, 21.205], [5.413, 8.146, 21.21], [2.826, 6.396, 22.306], [2.825, 2.898, 22.308], [3.975, 8.146, 22.734], [6.747, 6.608, 18.473], [2.826, 9.895, 22.308], [6.818, 2.897, 20.727], [6.782, 1.147, 22.68], [9.615, 8.014, 17.297], [9.841, 0.937, 15.168], [4.628, 1.974, 14.833], [3.838, 8.793, 15.086], [5.306, 4.525, 15.145], [4.958, 3.318, 11.648], [2.653, 2.273, 13.894], [0.91, 4.929, 12.86], [3.591, 5.227, 15.304], [0.884, 2.966, 11.201], [5.78, 6.943, 16.86], [0.679, 9.439, 14.273], [9.833, 4.833, 15.04]]}, "structure_after_r2SCAN": {"cell_angstrom": [10.5, 10.5, 28.0], "elements": "O O O Si O Si Si Si O O O O O O Si O Si Si O O O O O O Si O Si O O Si Si Si O Si O O O Si Si O O O O O O O O Si O O O Si O Si O O O O O O Si O Si O Si O Si O Si O Si O O O O O O O Hf O O O O O O Hf Hf Hf O Hf O Hf O O Hf O O O O O O O O O O Hf O O Hf O O O O Hf O Hf Hf O O O O Hf O Hf O O Hf O O O Hf Hf O O Hf Hf Hf Hf O Hf Hf O O Hf O O O O Ti Ti O Ti Ti O O O", "tags": "101000111111111001111000110001010101111100111011101011100000001001110000112112112122122211111222121211211222112211112222212112211111212222212221111111111111", "positions_angstrom": [[4.192, 8.301, 10.837], [4.009, 0.845, 5.861], [3.189, 10.568, 9.78], [4.506, 9.771, 5.976], [3.148, 3.468, 6.328], [2.521, 4.906, 6.925], [2.209, 5.764, 12.437], [8.674, 4.2, 9.948], [6.982, 8.466, 10.919], [8.303, 5.784, 12.808], [0.284, 10.75, 16.808], [8.263, 0.137, 10.419], [2.825, 6.832, 13.472], [10.059, 7.566, 13.818], [6.991, 5.338, 11.924], [4.399, 2.02, 8.221], [7.486, 9.611, 6.167], [3.07, 4.759, 9.84], [6.23, 3.988, 12.456], [2.415, 5.921, 10.826], [8.032, 2.762, 10.346], [7.993, 0.663, 6.026], [10.472, 0.589, 6.411], [8.596, 8.468, 5.753], [8.902, 1.473, 9.882], [8.709, 9.449, 12.672], [9.773, 7.464, 6.309], [3.448, 8.718, 5.265], [9.188, 4.302, 8.438], [4.554, 0.94, 9.497], [3.411, 1.947, 6.924], [9.594, 9.086, 13.976], [0.634, 7.739, 5.42], [5.467, 4.025, 15.46], [2.069, 1.305, 7.582], [2.122, 3.449, 10.032], [2.278, 9.614, 12.014], [8.393, 9.213, 11.113], [9.732, 5.989, 13.584], [7.565, 5.268, 10.392], [2.666, 6.396, 6.217], [0.243, 10.16, 8.806], [9.596, 8.379, 10.4], [4.51, 4.375, 10.461], [3.104, 4.361, 12.712], [9.349, 5.873, 6.236], [5.72, 10.296, 9.508], [2.834, 9.177, 10.57], [1.686, 8.31, 9.772], [8.902, 1.745, 8.304], [4.984, 1.822, 10.784], [9.834, 4.478, 6.95], [5.791, 6.432, 11.737], [0.284, 0.857, 15.288], [-0.113, 1.631, 10.533], [1.863, 9.152, 7.105], [10.144, 7.732, 7.886], [6.03, 9.548, 5.394], [9.42, 3.087, 6.145], [0.948, 4.583, 7.099], [9.185, 1.55, 6.704], [3.348, 5.159, 8.282], [5.634, 7.586, 10.626], [7.209, 9.273, 7.73], [2.166, 7.961, 5.991], [3.495, 1.858, 12.973], [0.175, 8.578, 9.204], [8.915, 9.327, 15.406], [1.078, 0.036, 7.466], [4.611, 9.432, 7.574], [5.838, 8.989, 8.528], [5.655, 7.423, 8.917], [5.262, 3.922, 17.086], [8.048, 4.757, 17.455], [1.418, 5.778, 22.607], [6.973, 3.561, 15.159], [7.771, 2.172, 17.713], [3.857, 2.269, 22.657], [8.634, 3.136, 16.19], [0.117, 5.783, 18.952], [1.453, 4.031, 20.65], [10.017, 4.342, 10.847], [1.417, 2.278, 22.603], [6.67, 9.272, 22.608], [0.346, 2.131, 19.076], [5.295, 5.772, 21.134], [0.046, 5.774, 21.131], [7.963, 7.521, 22.231], [2.73, 2.589, 18.29], [6.607, 4.048, 18.557], [5.486, 10.996, 16.948], [1.813, 7.306, 18.442], [8.416, 7.302, 17.53], [3.86, 5.771, 22.658], [5.294, 2.27, 21.135], [9.108, 2.274, 22.659], [2.604, 5.524, 18.387], [1.455, 11.022, 20.649], [7.995, 9.576, 18.393], [9.11, 5.773, 22.657], [1.752, 1.54, 15.01], [0.266, 9.342, 18.972], [9.426, 4.026, 20.841], [-0.037, 3.882, 17.012], [2.281, 4.67, 15.214], [7.961, 11.021, 22.233], [9.431, 11.026, 20.844], [4.178, 4.021, 20.844], [6.706, 11.042, 18.512], [3.028, 7.409, 16.464], [6.705, 7.523, 20.648], [9.429, 7.523, 20.838], [2.801, 9.041, 18.5], [4.191, 2.053, 17.101], [5.493, 9.347, 19.036], [9.734, 5.852, 17.039], [7.96, 4.023, 22.234], [4.18, 11.02, 20.841], [6.706, 11.017, 20.65], [6.669, 5.775, 22.604], [1.419, 9.272, 22.601], [2.662, 10.627, 13.634], [1.456, 7.52, 20.645], [1.547, 10.99, 18.52], [0.976, 2.866, 12.979], [4.18, 7.52, 20.841], [0.044, 2.276, 21.134], [5.486, 2.248, 18.997], [0.42, 7.511, 16.919], [5.872, 5.852, 19.0], [4.102, 9.218, 16.838], [1.329, 3.948, 18.547], [9.111, 9.271, 22.654], [2.976, 10.991, 17.101], [0.047, 9.272, 21.129], [5.298, 9.27, 21.134], [2.711, 7.52, 22.23], [2.71, 4.022, 22.232], [3.86, 9.27, 22.658], [6.64, 7.708, 18.419], [2.711, 11.019, 22.232], [6.703, 4.021, 20.651], [6.667, 2.271, 22.604], [9.558, 9.027, 17.306], [9.517, 1.774, 15.046], [4.311, 2.881, 15.171], [3.729, 9.659, 14.862], [4.986, 5.47, 14.966], [4.66, 3.218, 11.842], [2.425, 3.164, 14.066], [0.628, 5.556, 12.815], [3.29, 6.191, 15.147], [0.722, 3.066, 11.175], [5.679, 7.986, 16.804], [0.447, 10.134, 14.134], [9.522, 5.292, 15.038]]}, "run_times": ["melt and quench of 2 cells with the learned potential PET-MAD, 64 runs (156 atoms): 2,020 to 5,730 s each on 4 vCPUs (AMD EPYC, Intel Xeon).", "r²SCAN relaxation, 128 runs (156 atoms): 102 to 724 s each on 16 vCPUs (AMD EPYC, Intel Xeon).", "HSE06 single point, 4 runs (156 atoms): 364 to 575 s each on 16 vCPUs (AMD EPYC)."]}